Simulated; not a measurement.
{"formula": "CdP2", "space_group": "Pna2_1", "property": "self-trapping of a carrier as a small polaron", "of": {"carrier": "hole"}, "method": {"name": "r²SCAN supercell at one k-point, searched from several distortions in PBEsol, with the carrier's self-interaction avoided by taking its energy from an orbital of the distorted, neutral cell and its forces from a run with a twentieth of it", "program": "VASP 6.6.1, with our DFT code for the permittivities", "known_error": "In 34 cases in oxides and halides, of which only three were free holes, it agreed with measurement on whether a carrier traps itself."}, "notes": ["A starting distortion around a single atom was calculated for P and Cd. The valence-band top is mixed with Cd's 4d levels, which r²SCAN puts too high. That favours a free hole, so a hole that would trap itself may have been missed.", "The remaining notes are on the crystal's structure and ground state.", "The gap in r²SCAN is typically 20 to 30% too narrow, by our tests."], "caution": "Some of these results are doubtful; see the notes after them.", "values": {"trapping_energy_eV": 0.0}, "structure": {"cell": {"a": 9.931, "b": 5.434, "c": 5.202}, "sites": [["Cd", "4a", 0.1522, 0.1009, 0], ["P", "4a", 0.0065, 0.726, 0.1489], ["P", "4a", 0.12, 0.4409, 0.3456]], "relaxed_in": "r²SCAN", "starting_structure": "a measured one from the Crystallography Open Database"}, "ground_state": {"method": "r²SCAN", "program": "our DFT code", "energy_above_hull_meV_per_atom": 0, "magnetic_order": "none"}, "notes_on_the_results": {"notes": ["The supercell has 48 atoms, and its images lie 10.9 Å apart. In that cell, at one mean-value k-point, away from Γ, VASP relaxed seven starting distortions with PBEsol, in which none bound the hole, and then the likeliest of them with r²SCAN. In r²SCAN, at that k-point, the undistorted cell's highest filled orbital is 72% on P and 28% on Cd, counting only what lies within spheres about the atoms.", "No self-trapped hole was found. From the likeliest starting structure it spread too far to count as localised in both functionals, even when the forces that it exerts on the atoms were artificially increased. So the trapping energy is given as 0. A large polaron, wider than the cell, isn't ruled out.", "Another form of this crystal is 1 meV per atom lower, so this one may be unstable to a distortion that this supercell can't hold."]}, "run_times": {"this_property": ["Our DFT code, r²SCAN single point (12 atoms, 36 k-points): 11 s on 4 vCPUs (AMD EPYC).", "Our DFT code, r²SCAN DFPT Γ-point phonons, permittivity and Born charges with their ground state (12 atoms, 75 k-points, 75-point k-mesh for the density and further k-points of its own for the field's response): 48 s on 16 vCPUs (AMD EPYC)."]}}